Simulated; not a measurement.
{"formula": "Ca4YO(BO3)3", "space_group": "Cm", "property": "piezoelectric response", "method": {"name": "r²SCAN, from the Berry phases and stresses of strained cells, the Born charges and the vibrations at Γ, at 0 K", "program": "dft", "known_error": "In our tests of r²SCAN on three crystals like wurtzite, d₃₃ was 2 to 20% from the measured one, and a soft crystal's coefficients, or those whose electrons' and atoms' parts largely cancel, can be much further off."}, "notes": ["The coefficients are the independent ones of one domain, in Voigt's notation, with x along a and y in the plane of a and b. e is for a held strain, and d for a free crystal. Both change sign in the inverted crystal.", "The remaining notes are on the crystal's structure and ground state.", "The gap in r²SCAN is typically 20 to 30% too narrow, by our tests."], "values": {"largest_longitudinal_e_C_per_m2": 0.86, "largest_longitudinal_d_pC_per_N": 7.0, "largest_shear_d_pC_per_N": 12.5, "size_of_hydrostatic_d_pC_per_N": 2.7, "largest_longitudinal_g_mV_m_per_N": 68.0, "largest_thickness_coupling_k2_percent": 4.0, "largest_shear_thickness_coupling_k2_percent": 6.9, "largest_clamped_film_e31f_C_per_m2": 0.71, "largest_harvesting_figure_GPa": 5.3, "e_C_per_m2": {"e11": 0.25, "e12": 0.46, "e13": -0.18, "e15": 0.24, "e24": 0.26, "e26": 0.62, "e31": 0.38, "e32": 0.52, "e33": -0.14, "e35": -0.08}, "d_pC_per_N": {"d11": 1.5, "d12": 3.2, "d13": -3.3, "d15": 5.3, "d24": 7.1, "d26": 10.3, "d31": 2.4, "d32": 3.2, "d33": -3.4, "d35": -1.8}, "elastic_constants_GPa": {"C11": 181, "C12": 71.0, "C13": 84.4, "C22": 185, "C23": 71.2, "C33": 169, "C44": 28.3, "C55": 47.0, "C66": 56.0, "C15": 5.1, "C25": 0.6, "C35": 4.3, "C46": 5.5}}, "structure": {"cell": {"a": 8.056, "b": 15.989, "c": 3.524, "beta": 101.22}, "sites": [["Ca", "4b", 0, 0.1121, 0], ["Ca", "4b", 0.1206, 0.317, 0.326], ["Y", "2a", 0.3615, 0, 0.6756], ["B", "2a", 0.7316, 0, 0.3722], ["B", "4b", 0.3081, 0.194, 0.7538], ["O", "2a", 0.1898, 0, 0.0958], ["O", "2a", 0.557, 0, 0.2762], ["O", "4b", 0.1494, 0.1729, 0.5569], ["O", "4b", 0.3179, 0.4254, 0.4201], ["O", "4b", 0.3297, 0.2684, 0.9514], ["O", "4b", 0.4442, 0.1411, 0.7492]], "relaxed_in": "r²SCAN", "starting_structure": "a calculated one from the Materials Project"}, "ground_state": {"method": "r²SCAN", "program": "dft", "energy_above_hull_meV_per_atom": 2, "magnetic_order": "none"}, "notes_on_the_results": {"notes": ["The longitudinal e is largest in size along (x, y, z) = (0.58, 0.76, 0.29), at +0.86 C/m². Of that, −0.21 comes from the electrons with the atoms held, and +1.07 from the atoms' shifts.", "A plate's most nearly longitudinal thickness vibration has a coupling k² of up to 4.0%, with the plate's normal along (x, y, z) = (0.58, 0.75, 0.31). Along it, the static permittivity with the cell held is 10.8, and the stiffness against stretching is 183 GPa. A shear thickness vibration's k² is up to 6.9%, with the normal along b. Its motion is along (x, y, z) = (0.98, 0.00, 0.21), with an e of 0.66 C/m² in size and a stiffness at zero field of 57.0 GPa. The static permittivity along that normal is 11.4.", "In a film that its substrate holds in the plane, the transverse coefficient e₃₁,f, which is the charge on its faces for a stretch in the plane, is up to 0.71 C/m² in size, with the film's normal along (x, y, z) = (0.39, 0.00, 0.92). With that normal, e₃₁,f is +0.71 C/m² for a stretch along (x, y, z) = (0.00, 1.00, 0.00), against +0.36 for one across that. Of the +0.71, −0.27 comes from the electrons with the atoms held, and +0.98 from the atoms' shifts. The harvesting figure e₃₁,f²/ε is up to 5.3 GPa, with the normal along (x, y, z) = (0.37, 0.00, 0.93), where the film's relative permittivity is 10.8.", "In size, the largest longitudinal d is 7.0 pC/N, along (x, y, z) = (0.56, 0.78, 0.29). The largest voltage coefficient g of a plate with electrodes on its faces, which is d over the free crystal's permittivity, both along its normal, is 68.0 mV m/N, along (x, y, z) = (0.60, 0.75, 0.27). The largest shear coefficient of any cut is 12.5 pC/N in size, with the field along b, and the shear in a plane that contains the field. The hydrostatic coefficient, which is the polarisation that an equal pressure on all sides gives, is 2.7 pC/N in size."]}, "run_times": {"this_property": ["r²SCAN DFPT Γ-point phonons, permittivity and Born charges with their ground state (18 atoms, 48 k-points, further k-points of its own for the field's response): 55 s on 16 vCPUs (AMD EPYC).", "r²SCAN single point with Berry-phase polarisation, 9 runs (18 atoms, 63 k-points): 15 to 28 s each on 4 vCPUs (AMD EPYC), summing to 3.0 min.", "Together these used 27 vCPU-minutes."]}}